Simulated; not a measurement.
{"formula": "YPt2In2", "space_group": "P-3m1", "property": "electric field gradients and quadrupole couplings", "method": {"name": "r²SCAN", "program": "dft", "known_error": "These runs use's own PAW data, which differ from the ground state's."}, "notes": ["The gradients are for atoms at rest. Vzz is the tensor's principal value of largest size. A coupling is the size of eQVzz/h, for the isotope's tabulated quadrupole moment Q (Stone, IAEA, INDC(NDS)-0833, 2021).", "Spin–orbit coupling is left out, which can move the gradients at and beside Pt and In. In our tests it moved some heavy elements' by next to nothing, and Bi's in Bi₂Se₃ by over half.", "We haven't compared a gradient at Pt with measurement, so the known error doesn't cover it."], "caution": "Some of these results are doubtful; see the notes after them.", "structure": {"cell": {"a": 4.781, "c": 5.479}, "sites": [["Y", "1a", 0, 0, 0], ["Pt", "2d", "1/3", "2/3", 0.1676], ["In", "2d", "1/3", "2/3", 0.654]], "relaxed_in": "r²SCAN", "starting_structure": "a calculated one from the Alexandria database"}, "values": {"sites": {"Y": {"Vzz_1e21_V_per_m2": 14.9, "asymmetry": 0.0}, "Pt": {"Vzz_1e21_V_per_m2": -3.96, "asymmetry": 0.0, "Vzz_axis": "along c (towards a neighbouring In)"}, "In": {"Vzz_1e21_V_per_m2": -17.0, "asymmetry": 0.0, "isotope": "115In", "quadrupole_coupling_size_MHz": 317, "highest_NQR_line_MHz": 52.8}}}, "ground_state": {"method": "r²SCAN", "program": "dft", "energy_above_hull_meV_per_atom": 45, "magnetic_order": "none"}, "notes_on_the_results": {"notes": ["At Pt, a coarser mesh of k-points changes the gradient by 7%.", "By Löwdin's projections in the DFT code, Pt's d orbitals hold 9.08 electrons, and dxy + dx²−y² − (dxz + dyz)/2 − dz² is +0.07, with z along the axis of Vzz. These counts move charge from anions to cations, so they compare only between sites with like neighbours, and to about 0.03 electron. A positive imbalance makes Vzz more positive, but uneven p orbitals, which aren't counted, often outweigh it.", "The gradient at Pt is what is left of large parts that cancel.", "At Y and In, a coarser mesh of k-points may change the gradient by up to a quarter, or by 0.04 × 10²¹ V/m² where it is small.", "The remaining notes are on the crystal's structure and ground state.", "Another structure of this formula, one built by analogy with a form of CePt₂In₂, in space group P2_1/m, lies 22 meV per atom below the crystal."]}, "run_times": {"this_property": ["r²SCAN single point with electric field gradients (5 atoms, 3,888 k-points): 61 s on 4 vCPUs (Intel Xeon).", "r²SCAN single point with electric field gradients on a coarser k-mesh as a check (5 atoms, 2,028 k-points): 36 s on 4 vCPUs (Intel Xeon).", "r²SCAN single point (5 atoms, 972 k-points): 20 s on 4 vCPUs (Intel Xeon).", "Together these used 7.8 vCPU-minutes."]}}